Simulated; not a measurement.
{"title": "Electromigration barriers: the Al adatom on Ru2Al3(001)", "crystal": {"formula": "Ru2Al3", "structure": "Os2Al3 type", "space group": "I4/mmm (139)", "r²SCAN conventional cell's edges in Å, and its angles": [3.077, 3.077, 14.286, 90.0, 90.0, 90.0]}, "face": "An ideal cut, bare and relaxed, with no search for a reconstruction or segregation. It has Al outermost. Of this plane's 5 ideal cuts it's the lowest in r²SCAN, at the exact composition. Of the 5 densest lattice planes that were compared, this has the lowest r²SCAN surface energy, as the mean of a cut's two sides. Those cuts are all between whole layers. A face with only part of its top layer wasn't among them, and can be lower.", "method": "Plane-wave PAW DFT, in a periodic slab of 112 atoms, 8.3 Å thick, with its lowest layers held, about 15 Å of vacuum and a dipole correction, at the perfect crystal's lattice at 0 K, with no spin–orbit coupling or zero-point energy. The learned potential PET-MAD proposed the starting structures, and gives none of the values. Structures and vibrations are r²SCAN's, without spin, with 0.25 eV of Gaussian smearing and k-points about 0.26 Å⁻¹ apart. Energies are single points on an interpolated mesh that is twice as fine, extrapolated from 0.15 eV of smearing to none, each with a search for lower electronic and magnetic states at 0.26 Å⁻¹. PBEsol and RPBE take those structures, scaled to their own volumes of the crystal. The smooth cutoff's middle is 450 eV in r²SCAN and 360 eV in the others.", "lab_check": "This method missed its lab check. The main method differed from 11 measured barriers of a metal's own adatom, on faces of Al, Cu, Ir, Rh and W, by 22% on average (9 too high), and gave no value for 1 more. Our limit for passing is 20%. Vacancies, formation energies and compounds' faces are unchecked.", "our_tests": "In r²SCAN, on pure metals, larger slabs moved 47 defects' easiest barriers on average by 5% of their mean size (0.29 eV at most, and 8 by over 10%), their formation energies by 10% (0.22 eV, and 22), and 39 activation energies by 4% (0.28 eV, and 7). Denser k-points moved barriers and activation energies by under 1% on average, and δD's prefactor by up to twofold. Compounds' faces weren't tested so. A search can miss a lower form or route. ", "about": "As this defect travels it carries 1 Al atom with it. A migration barrier is the highest saddle of the lowest route found on which the defect advances without end, over the lowest form that has the same atoms, which needn't lie on that route. How much it carries depends on its number too, so the activation energy adds its formation energy, with atoms taken from or given to the bulk. That is an effective energy at 300 °C, with the chemical potentials that the bulk's single defects set at the exact composition. δD is its number per area in equilibrium, with its vibrations' entropy, times its diffusion coefficient and an atom's volume, on a terrace with no steps or thermal expansion. Neither δD nor the activation energy is given where it forms for under 0.15 eV in this slab, since a face with so cheap a defect wouldn't stay as it was cut. Rates are from classical harmonic transition-state theory, with the forms in equilibrium with each other, and are poor for barriers under about 0.15 eV. All methods use r²SCAN's vibrations of all the free atoms, in which any mode under 1.0 THz counts as that, but for a saddle's unstable one. Diffusion is that of a walk on the listed hops. A hop with no prefactor of its own takes that of r²SCAN's limiting one, and a form with no vibrations of its own takes the entropy of r²SCAN's lowest. The walk's count of parallel paths can be threefold off. The temperatures stand for a working chip, an accelerated test and the hottest step in making its wiring, at zero pressure. The current's force isn't calculated here. Lengths are in Å, volumes in Å³, charges in e and moments in μB. Bader charges are rough, and are left out where the program found their basins unstable.", "search": {"about": "The potential tried the extra atom's hops, alone and in exchange with a neighbour. The defect could have at most two further misplaced atoms or empty sites, within about 5 Å, and no deeper than 1.6 Å. It sought no saddle over 7 eV. r²SCAN screened the likely hops by single points, and refined the lowest routes by climbing-image elastic bands.", "on the potential": {"forms": 3, "elastic bands": 7}, "in r²SCAN": {"single points": 5, "relaxations": 1, "elastic bands": 1}}, "supercell": [[12.3083, 0.0, 0.0], [0.0, 12.3083, 0.0], [0.0, 0.0, 23.0]], "top layers of the clean face, in r²SCAN": {"Al": {"mean Bader charge": 1.67}, "Ru": {"mean Bader charge": -2.69}}, "forms, with energies over each method's lowest": [{"form": 1, "energy, eV": {"r²SCAN": 0.0, "PBEsol": 0.0, "RPBE": 0.0}, "in r²SCAN": {"parts": [{"part": "Al adatom", "height over the top": 1.85, "straight beneath": "Ru, 3.2 down", "neighbours": {"Al": "4 at 2.73", "Ru": "1 at 3.19"}, "Bader charge": -0.3}], "structure": {"elements, in order": "Al32Ru16Al33Ru32", "positions": [[1.5385, 1.5385, 7.7581], [0.0, 0.0, 9.3615], [1.5385, 4.6156, 7.7581], [0.0, 3.0771, 9.3615], [1.5385, 7.6927, 7.7581], [0.0, 6.1542, 9.3615], [1.5385, 10.7698, 7.7581], [0.0, 9.2312, 9.3615], [4.6156, 1.5385, 7.7581], [3.0771, 0.0, 9.3615], [4.6156, 4.6156, 7.7581], [3.0771, 3.0771, 9.3615], [4.6156, 7.6927, 7.7581], [3.0771, 6.1542, 9.3615], [4.6156, 10.7698, 7.7581], [3.0771, 9.2312, 9.3615], [7.6927, 1.5385, 7.7581], [6.1542, 0.0, 9.3615], [7.6927, 4.6156, 7.7581], [6.1542, 3.0771, 9.3615], [7.6927, 7.6927, 7.7581], [6.1542, 6.1542, 9.3615], [7.6927, 10.7698, 7.7581], [6.1542, 9.2312, 9.3615], [10.7698, 1.5385, 7.7581], [9.2312, 0.0, 9.3615], [10.7698, 4.6156, 7.7581], [9.2312, 3.0771, 9.3615], [10.7698, 7.6927, 7.7581], [9.2312, 6.1542, 9.3615], [10.7698, 10.7698, 7.7581], [9.2312, 9.2312, 9.3615], [0.0, 0.0, 6.5], [0.0, 3.0771, 6.5], [0.0, 6.1542, 6.5], [0.0, 9.2312, 6.5], [3.0771, 0.0, 6.5], [3.0771, 3.0771, 6.5], [3.0771, 6.1542, 6.5], [3.0771, 9.2312, 6.5], [6.1542, 0.0, 6.5], [6.1542, 3.0771, 6.5], [6.1542, 6.1542, 6.5], [6.1542, 9.2312, 6.5], [9.2312, 0.0, 6.5], [9.2312, 3.0771, 6.5], [9.2312, 6.1542, 6.5], [9.2312, 9.2312, 6.5], [-0.0135, -0.0137, 12.117], [0.0525, 0.0525, 14.931], [-0.0136, 3.0907, 12.1171], [0.0524, 3.0243, 14.9309], [0.0027, 6.1465, 12.1146], [0.003, 6.144, 14.8339], [0.0026, 9.2389, 12.1146], [0.0029, 9.2411, 14.8339], [3.0907, -0.0137, 12.1171], [3.0246, 0.0526, 14.931], [3.0907, 3.0906, 12.1171], [3.0248, 3.0242, 14.9309], [3.0744, 6.1466, 12.1146], [3.0742, 6.144, 14.8339], [3.0745, 9.2389, 12.1146], [3.0742, 9.2411, 14.8339], [6.1466, 0.0026, 12.1146], [6.1442, 0.0029, 14.8339], [6.1466, 3.0745, 12.1146], [6.1442, 3.0742, 14.8339], [6.15, 6.1499, 12.1176], [6.1452, 6.1451, 14.8382], [6.1498, 9.2356, 12.1176], [6.1453, 9.2402, 14.8382], [9.2388, 0.0026, 12.1145], [9.2413, 0.0029, 14.8339], [9.2389, 3.0745, 12.1146], [9.2414, 3.0741, 14.8339], [9.2354, 6.1499, 12.1176], [9.2402, 6.1452, 14.8382], [9.2355, 9.2355, 12.1176], [9.2402, 9.2401, 14.8382], [1.5386, 1.5382, 16.6727], [1.5385, 1.5385, 10.5738], [1.5386, 1.5386, 13.4811], [1.5385, 4.6176, 10.6072], [1.5386, 4.6027, 13.6392], [1.5385, 7.6927, 10.6178], [1.5386, 7.6926, 13.6692], [1.5385, 10.7677, 10.6072], [1.5386, 10.7824, 13.6393], [4.6177, 1.5385, 10.6071], [4.603, 1.5385, 13.639], [4.6167, 4.6167, 10.6112], [4.602, 4.6019, 13.6802], [4.6148, 7.6927, 10.6124], [4.6122, 7.6927, 13.6469], [4.6167, 10.7687, 10.6112], [4.6019, 10.7836, 13.6805], [7.6927, 1.5386, 10.6178], [7.6927, 1.5386, 13.6693], [7.6927, 4.6148, 10.6124], [7.6928, 4.6122, 13.6469], [7.6927, 7.6927, 10.6192], [7.6927, 7.6927, 13.6774], [7.6927, 10.7706, 10.6124], [7.6928, 10.7732, 13.6468], [10.7678, 1.5385, 10.6071], [10.7825, 1.5385, 13.6389], [10.7687, 4.6167, 10.6112], [10.7835, 4.602, 13.6803], [10.7706, 7.6927, 10.6124], [10.7732, 7.6927, 13.6468], [10.7687, 10.7687, 10.6112], [10.7835, 10.7835, 13.6804]]}}}], "hops, with energies likewise": [{"hop": 1, "from form": 1, "to form": 1, "moves": ["Al goes 3.08 Å"], "saddle, eV": {"r²SCAN": 0.25, "PBEsol": 0.25, "RPBE": 0.19}, "r²SCAN Vineyard prefactor from form 1, THz": 0.76}], "directions": {"in any direction": {"the hops in one period of r²SCAN's route, each in some orientation and sense": [1], "limiting hop": {"r²SCAN": 1, "PBEsol": 1, "RPBE": 1}, "migration barrier, eV": {"r²SCAN": 0.25, "PBEsol": 0.25, "RPBE": 0.19, "spread": "0.06 eV, or 27% of their mean size"}, "activation energy, with its formation, eV": {"r²SCAN": 2.33, "PBEsol": 2.22}, "rates": {"r²SCAN unstable mode, i THz": 0.4, "r²SCAN Vineyard prefactor from form 1, in the fixed cell, THz": 0.76, "log10 of the passages over one such saddle each way, per second, over the number of defects in the lowest form": {"100 °C": {"r²SCAN": 8.6, "PBEsol": 8.5, "RPBE": 9.3, "spread": 0.8}, "300 °C": {"r²SCAN": 9.7, "PBEsol": 9.7, "RPBE": 10.2, "spread": 0.5}, "400 °C": {"r²SCAN": 10.0, "PBEsol": 10.0, "RPBE": 10.5, "spread": 0.5}}}, "log10 of the defect's own diffusion coefficient at 300 °C, in cm²/s": {"r²SCAN": -5.3, "PBEsol": -5.4, "RPBE": -4.8}, "log10 of δD, in cm³/s": {"100 °C": {"r²SCAN": -40.5, "PBEsol": -38.8, "RPBE": -35.5, "spread": 5.0}, "300 °C": {"r²SCAN": -29.5, "PBEsol": -28.4, "RPBE": -26.2, "spread": 3.3}, "400 °C": {"r²SCAN": -26.5, "PBEsol": -25.5, "RPBE": -23.6, "spread": 2.9}}, "limiting saddle, in r²SCAN": {"moving atoms": [{"element": "Al", "off the straight line": 0.21, "neighbours": {"Al": "2 at 2.55", "Ru": "2 at 3.54"}, "Bader charge": -0.37}], "structure": {"elements, in order": "Al32Ru16Al33Ru32", "positions": [[1.5385, 1.5385, 7.7581], [0.0, 0.0, 9.3615], [1.5385, 4.6156, 7.7581], [0.0, 3.0771, 9.3615], [1.5385, 7.6927, 7.7581], [0.0, 6.1542, 9.3615], [1.5385, 10.7698, 7.7581], [0.0, 9.2312, 9.3615], [4.6156, 1.5385, 7.7581], [3.0771, 0.0, 9.3615], [4.6156, 4.6156, 7.7581], [3.0771, 3.0771, 9.3615], [4.6156, 7.6927, 7.7581], [3.0771, 6.1542, 9.3615], [4.6156, 10.7698, 7.7581], [3.0771, 9.2312, 9.3615], [7.6927, 1.5385, 7.7581], [6.1542, 0.0, 9.3615], [7.6927, 4.6156, 7.7581], [6.1542, 3.0771, 9.3615], [7.6927, 7.6927, 7.7581], [6.1542, 6.1542, 9.3615], [7.6927, 10.7698, 7.7581], [6.1542, 9.2312, 9.3615], [10.7698, 1.5385, 7.7581], [9.2312, 0.0, 9.3615], [10.7698, 4.6156, 7.7581], [9.2312, 3.0771, 9.3615], [10.7698, 7.6927, 7.7581], [9.2312, 6.1542, 9.3615], [10.7698, 10.7698, 7.7581], [9.2312, 9.2312, 9.3615], [0.0, 0.0, 6.5], [0.0, 3.0771, 6.5], [0.0, 6.1542, 6.5], [0.0, 9.2312, 6.5], [3.0771, 0.0, 6.5], [3.0771, 3.0771, 6.5], [3.0771, 6.1542, 6.5], [3.0771, 9.2312, 6.5], [6.1542, 0.0, 6.5], [6.1542, 3.0771, 6.5], [6.1542, 6.1542, 6.5], [6.1542, 9.2312, 6.5], [9.2312, 0.0, 6.5], [9.2312, 3.0771, 6.5], [9.2312, 6.1542, 6.5], [9.2312, 9.2312, 6.5], [-0.0001, 0.0143, 12.141], [0.0002, -0.1453, 14.9713], [-0.0001, 3.0628, 12.141], [0.0002, 3.2223, 14.9713], [0.0, 6.1642, 12.0975], [0.0, 6.1587, 14.8134], [-0.0001, 9.2212, 12.0975], [0.0, 9.2267, 14.8134], [3.0671, 0.0178, 12.1181], [3.0368, 0.0032, 14.8398], [3.067, 3.0594, 12.1182], [3.0368, 3.0738, 14.8398], [3.0879, 6.1615, 12.1057], [3.0727, 6.1526, 14.8323], [3.0879, 9.2239, 12.1056], [3.0727, 9.2328, 14.8323], [6.1541, 0.0015, 12.1175], [6.1541, 0.0065, 14.8406], [6.1541, 3.0756, 12.1175], [6.1541, 3.0706, 14.8406], [6.1541, 6.1454, 12.1156], [6.1541, 6.1496, 14.8376], [6.1541, 9.24, 12.1156], [6.1541, 9.2358, 14.8376], [9.2414, 0.0178, 12.1182], [9.2711, 0.0031, 14.8398], [9.2414, 3.0593, 12.1182], [9.271, 3.074, 14.8398], [9.2204, 6.1614, 12.1057], [9.2356, 6.1526, 14.8323], [9.2204, 9.2239, 12.1057], [9.2356, 9.2328, 14.8323], [0.0053, 1.5386, 16.8857], [1.5366, 1.5385, 10.613], [1.5075, 1.5385, 13.6783], [1.5385, 4.614, 10.6068], [1.5431, 4.6348, 13.6112], [1.5396, 7.6927, 10.6071], [1.5437, 7.6927, 13.6473], [1.5385, 10.7714, 10.6068], [1.5431, 10.7506, 13.6111], [4.6161, 1.5385, 10.6138], [4.6086, 1.5385, 13.6654], [4.6147, 4.6133, 10.6155], [4.6083, 4.6084, 13.6676], [4.6181, 7.6927, 10.6105], [4.6202, 7.6927, 13.6564], [4.6147, 10.7721, 10.6155], [4.6083, 10.777, 13.6676], [7.6923, 1.5385, 10.6139], [7.6997, 1.5386, 13.6653], [7.6936, 4.6133, 10.6155], [7.6999, 4.6084, 13.6674], [7.6902, 7.6927, 10.6106], [7.6881, 7.6927, 13.6565], [7.6936, 10.7721, 10.6155], [7.6999, 10.777, 13.6674], [10.7717, 1.5385, 10.6132], [10.8012, 1.5386, 13.6793], [10.7698, 4.614, 10.6068], [10.7653, 4.6348, 13.6115], [10.7687, 7.6927, 10.6071], [10.7646, 7.6927, 13.6471], [10.7698, 10.7714, 10.6068], [10.7653, 10.7507, 13.6115]]}}}}, "for reference, copper's adatom on (111), calculated alike": {"migration barrier, eV": {"r²SCAN": 0.05, "PBEsol": 0.05, "RPBE": 0.05}, "activation energy, with its formation, eV": {"r²SCAN": 0.94, "PBEsol": 0.99, "RPBE": 0.75}}, "doubts": ["Some of these results are doubtful; see the notes after them."], "notes_on_the_results": {"doubts": ["Among the single defects, which set the chemical potentials: The search found other magnetic states, lower by up to 0.53 eV in r²SCAN, 0.19 eV in PBEsol and 0.26 eV in RPBE. Their energies are used, but their structures weren't relaxed again. r²SCAN tends to overstate metals' magnetism."]}, "run_times": ["r²SCAN relaxation of the crystal, and its stresses in each functional, in the DFT code (5 atoms): 140 s on 16 vCPUs (AMD EPYC).", "r²SCAN relaxation of the clean face in the DFT code (7 atoms): 10 s on 16 vCPUs (AMD EPYC).", "r²SCAN relaxation (112 atoms): 21 s on 16 vCPUs (AMD EPYC).", "r²SCAN single point, with a search for lower electronic states, in the DFT code (112 atoms): 1,767 s on 16 vCPUs (AMD EPYC).", "PBEsol single point, with a search for lower electronic states, in the DFT code (112 atoms): 242 s on 16 vCPUs (AMD EPYC).", "RPBE single point, with a search for lower electronic states, in the DFT code (112 atoms): 283 s on 16 vCPUs (AMD EPYC).", "r²SCAN vibrations in the DFT code, 3 runs (112 to 113 atoms): 16 to 113 s each on one H200.", "search for forms and paths on a learned potential (113 atoms): 336 s on 16 vCPUs (AMD EPYC).", "r²SCAN single points on proposed structures in the DFT code (113 atoms): 153 s on 16 vCPUs (AMD EPYC).", "r²SCAN relaxation (113 atoms): 9 s on one H200.", "r²SCAN climbing-image elastic band in the DFT code (113 atoms): 23 s on one H200.", "r²SCAN single point, with a search for lower electronic states, in the DFT code, 2 runs (113 atoms): 56 to 60 s each on one H200.", "PBEsol single point, with a search for lower electronic states, in the DFT code, 2 runs (113 atoms): 20 s each on one H200.", "RPBE single point, with a search for lower electronic states, in the DFT code, 2 runs (113 atoms): 17 to 20 s each on one H200."]}